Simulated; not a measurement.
{"formula": "Pd3PtCu2", "space_group": "Cmmm", "property": "orbital make-up of the electronic states", "method": {"name": "r²SCAN, with Löwdin's projections of the states", "program": "our DFT code", "known_error": "In our tests on 61 crystals, our DFT code and VASP agreed within 0.05 eV on a centre and 1 point on a share nine times in ten, but another choice of orbitals often changes a share by 10 to 60% of itself, and typically moves a centre by 0.1 eV, or by 0.3 for an early metal's d and 0.7 for a metal's p."}, "notes": ["Our DFT code projects the states on free atoms' orbitals, made orthogonal by Löwdin's method, and our own script averages over energy, so counts and shares are approximate.", "A shell's centre is the mean energy of the middle 80% of its filled states, over all its element's atoms, and its marks are the means around their 10% and 90% points. Its count includes its share of the bonds, so a formally empty shell has one too.", "Energies are from the Fermi level, and states are counted down to −12 eV. A shell may have gaps between its marks, so its centre is a mean and needn't be a level. Weight in a distant band can pull a mark far out, and the centre too.", "Densities of states are of both spins, and are converged to about 5%, except beside narrow peaks and in dips. Those at the Fermi level are averaged over about 0.1 eV, so beside a steep edge they take in its tail.", "The rest of the states lies in shells that aren't named, such as most elements' outer s, or in no orbital, as between the atoms. Most metals' empty p shells aren't projected on, so their neighbours' counts and shares take in part of that weight.", "These states are calculated without spin–orbit coupling, which would split Pt 5d."], "values": {"filled_shells": {"Pd 4d": {"electrons_per_atom": 9.3, "centre_eV": -2.73, "lower_mark_eV": -4.9, "upper_mark_eV": -0.6}, "Pt 5d": {"electrons_per_atom": 9.1, "centre_eV": -2.95, "lower_mark_eV": -5.1, "upper_mark_eV": -0.5}, "Cu 3d": {"electrons_per_atom": 9.8, "centre_eV": -2.16, "lower_mark_eV": -3.8, "upper_mark_eV": -0.9}}, "states_at_the_fermi_level_per_eV_per_atom": 1.02, "mean_states_per_eV_per_atom_in_ranges_from_the_fermi_level": {"−1.5 to 0 eV": 1.76, "−0.3 to 0 eV": 1.27, "0 to 0.3 eV": 0.67, "0 to 1.5 eV": 0.37}, "shares_at_the_fermi_level_percent": {"Pd 4d": 55, "Pt 5d": 23, "Cu 3d": 11, "the rest": 11}, "states_at_the_fermi_level_per_eV_per_atom_of_its_element": {"Pd 4d": 1.13, "Pt 5d": 1.42, "Cu 3d": 0.34}}, "structure": {"cell": {"a": 3.85, "b": 11.535, "c": 3.769}, "sites": [["Pd", "2a", 0, 0, 0], ["Pd", "4i", 0, 0.33, 0], ["Pt", "2c", 0.5, 0, 0.5], ["Cu", "4j", 0, 0.1675, 0.5]], "relaxed_in": "r²SCAN", "starting_structure": "a calculated one from the Alexandria database"}, "ground_state": {"method": "r²SCAN", "program": "our DFT code", "energy_above_hull_meV_per_atom": 30, "magnetic_order": "none"}, "notes_on_the_results": {"notes": ["Within 1.5 eV of the Fermi level the density of states, per eV and atom and averaged over about 0.1 eV, is highest (2.55) at −0.70 eV. Within 1.5 eV of the Fermi level it is lowest (0.22) at the upper end of that range."]}, "run_times": {"this_property": ["Our DFT code, r²SCAN single point with density of states (6 atoms, 10×10×10 k-mesh, 5,508-point k-mesh for the density of states): 23 s on 16 vCPUs (AMD EPYC)."]}}